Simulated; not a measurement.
{"formula": "ZnSe", "space_group": "F-43m", "property": "the elastic constants, and the bulk, shear and Young's moduli", "method": {"name": "small strains, starting from the crystal as relaxed in revTPSS", "program": "VASP 6.6.1", "run_in": "revTPSS", "as_run": ["VASP strained the relaxed crystal, in revTPSS."], "in_general": "The cell is strained slightly along each independent direction, its atoms are relaxed, and the elastic constants are read from the stresses, in the ground state's own method and magnetic order. The moduli are Hill's means for a dense polycrystal at 0 K. They say how a perfect crystal gives at first, and nothing of when it yields or breaks. Our DFT code, VASP or ABINIT gives the forces and stresses, and our own scripts fit the constants to them. Outside our DFT code they also relax the atoms, and they correct VASP's stress for its cutoff."}, "notes": ["VASP strained the relaxed crystal, in revTPSS."], "values": {"bulk_modulus_in_GPa": 61, "shear_modulus_in_GPa": 27, "Young's_modulus_in_GPa": 70}, "structure": {"cell": {"a": 5.679}, "sites": [["Zn", "4a", 0, 0, 0], ["Se", "4c", 0.25, 0.25, 0.25]], "relaxed_in": "revTPSS", "starting_structure": "a measured one from the Crystallography Open Database"}, "notes_on_the_results": {"notes": ["Elastic constants in GPa (atoms relaxed under strains of about 1%): C₁₁ = 82.8, C₁₂ = 49.8, C₄₄ = 37.1.", "A polycrystal, by Hill's mean: bulk modulus 60.8 GPa, shear modulus 26.8 GPa, Young's modulus 70.1 GPa, Poisson's ratio 0.31."]}, "run_times": {"this_calculation": ["The learned potential PET-OMat, finite-difference Hessian to precondition DFT's relaxation, 2 runs (2 atoms): 9 to 10 s each on 4 vCPUs (AMD EPYC).", "VASP, revTPSS relaxation in a fixed cell for the elastic constants, 2 runs (2 atoms, 7×7×7 k-mesh, 3 steps): 58 to 79 s each on 4 vCPUs (AMD EPYC).", "Together these used 10 vCPU-minutes."]}}